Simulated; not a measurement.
{"series": "on α-cristobalite SiO₂(101) with 4.9 single silanols per nm²: first M(NMe₂)₄ binds at O–H and loses NMe₂ as HNMe₂; and in this step one grafted NMe₂ takes a hydrogen from another and leaves as HNMe₂", "what_changes": "the central atom M", "about": "These values are gathered from the members' own records, and the series may have further members that aren't given here. A pair of members is compared in the methods that have both. The methods disagree on it if two put it in opposite orders, each by more than any stated margin, and it's otherwise too close to tell if one is within that margin. Signs are counted likewise. A percentage is null where the mean size is within the margin. Agreement between methods doesn't show that they're right.", "quantities": [{"quantity": "the barrier from the lowest earlier minimum on the surface to the saddle, in eV", "methods_and_checks": [{"for": ["Mo", "Sn", "V"], "about": "Plane-wave PAW DFT on slabs in the DFT code, with no zero-point terms. A learned potential proposed the structures, r²SCAN+rVV10 converged them, and any other method is a single point on those. This sort of step hasn't been checked against measurements. Where 17 of our saddles' energies from the gas were set against experiments, mostly for small molecules on silicon and metals, r²SCAN+rVV10 was off by 0.38 eV on average (70% of their mean size), and too low in 16. On the same structures the error was 0.30 eV (55%) in rev-vdW-DF2, 0.28 eV (51%) in RPBE. RPBE has no dispersion term, so can put a state that dispersion binds, as it does a large adsorbed molecule, far too high. The methods' agreement is therefore also counted without it. A value “on a cluster” is a hybrid's on the slab, corrected to the named method on a cluster that is cut from it, and so isn't independent of that hybrid's."}, {"for": ["Zr"], "about": "Plane-wave PAW DFT on slabs in the DFT code, with no zero-point terms. A learned potential proposed the structures, r²SCAN+rVV10 converged them, and any other method is a single point on those. This sort of step hasn't been checked against measurements. Where 17 of our saddles' energies from the gas were set against experiments, mostly for small molecules on silicon and metals, r²SCAN+rVV10 was off by 0.38 eV on average (70% of their mean size), and too low in 16. On the same structures the error was 0.30 eV (55%) in rev-vdW-DF2, 0.28 eV (51%) in RPBE. RPBE has no dispersion term, so can put a state that dispersion binds, as it does a large adsorbed molecule, far too high. The methods' agreement is therefore also counted without it."}], "members": [{"member": "Mo", "note": "Its own record lists a doubt.", "r²SCAN+rVV10": 1.5, "CCSD(T) on a cluster": 1.51, "HSE06-D3(BJ)": 1.68, "rev-vdW-DF2": 1.56, "RPBE": 1.98, "ωB97M-V": 1.49}, {"member": "Sn", "note": "Its own record lists a doubt.", "r²SCAN+rVV10": 1.94, "CCSD(T) on a cluster": 2.1, "HSE06-D3(BJ)": 2.06, "rev-vdW-DF2": 1.89, "RPBE": 2.14, "ωB97M-V": 2.1}, {"member": "V", "note": "Its own record lists a doubt. ", "r²SCAN+rVV10": 1.66, "CCSD(T) on a cluster": 1.8, "HSE06-D3(BJ)": 1.7, "rev-vdW-DF2": 1.61, "RPBE": 1.76, "ωB97M-V": 1.8}, {"member": "Zr", "note": "Its own record lists a doubt. It counts from a metastable form of the surface, which other members may not.", "r²SCAN+rVV10": 1.32, "HSE06-D3(BJ)": 1.34, "rev-vdW-DF2": 1.3, "RPBE": 1.42, "ωB97M-V": 1.49}], "agreement": {"margin": 0.03, "all methods but CCSD(T) on a cluster and RPBE": {"on_each_member's_sign": {"agree": 4, "disagree": 0}, "on_each_pair's_order": {"agree": 4, "disagree": 0, "too_close_to_tell": 2}}, "all methods": {"on_each_member's_sign": {"agree": 4, "disagree": 0}, "on_each_pair's_order": {"agree": 4, "disagree": 1, "too_close_to_tell": 1}}, "HSE06-D3(BJ) against r²SCAN+rVV10": {"on_each_member's_sign": {"agree": 4, "disagree": 0}, "on_each_pair's_order": {"agree": 5, "disagree": 0, "too_close_to_tell": 1}, "mean_difference": 0.09, "mean_absolute_difference_as_percent_of_the_mean_size": 5.6, "mean_absolute_difference_in_changes_between_members_as_percent_of_their_mean_size": 27.7}, "rev-vdW-DF2 against r²SCAN+rVV10": {"on_each_member's_sign": {"agree": 4, "disagree": 0}, "on_each_pair's_order": {"agree": 6, "disagree": 0}, "mean_difference": -0.015, "mean_absolute_difference_as_percent_of_the_mean_size": 2.8, "mean_absolute_difference_in_changes_between_members_as_percent_of_their_mean_size": 17.8}, "ωB97M-V against r²SCAN+rVV10": {"on_each_member's_sign": {"agree": 4, "disagree": 0}, "on_each_pair's_order": {"agree": 5, "disagree": 0, "too_close_to_tell": 1}, "mean_difference": 0.115, "mean_absolute_difference_as_percent_of_the_mean_size": 7.5, "mean_absolute_difference_in_changes_between_members_as_percent_of_their_mean_size": 27.7}, "RPBE against r²SCAN+rVV10": {"on_each_member's_sign": {"agree": 4, "disagree": 0}, "on_each_pair's_order": {"agree": 5, "disagree": 1}, "mean_difference": 0.22, "mean_absolute_difference_as_percent_of_the_mean_size": 13.7, "mean_absolute_difference_in_changes_between_members_as_percent_of_their_mean_size": 61.4}, "CCSD(T) on a cluster against r²SCAN+rVV10": {"on_each_member's_sign": {"agree": 3, "disagree": 0}, "on_each_pair's_order": {"agree": 3, "disagree": 0}, "mean_difference": 0.103, "mean_absolute_difference_as_percent_of_the_mean_size": 6.1, "mean_absolute_difference_in_changes_between_members_as_percent_of_their_mean_size": 34.1}}}, {"quantity": "the largest rise on the whole way from the reactants to the products, any desorption included, in eV", "methods_and_checks": [{"for": ["Mo", "Sn", "V"], "about": "Plane-wave PAW DFT on slabs in the DFT code, with no zero-point terms. A learned potential proposed the structures, r²SCAN+rVV10 converged them, and any other method is a single point on those. This sort of step hasn't been checked against measurements. Where 17 of our saddles' energies from the gas were set against experiments, mostly for small molecules on silicon and metals, r²SCAN+rVV10 was off by 0.38 eV on average (70% of their mean size), and too low in 16. On the same structures the error was 0.30 eV (55%) in rev-vdW-DF2, 0.28 eV (51%) in RPBE. RPBE has no dispersion term, so can put a state that dispersion binds, as it does a large adsorbed molecule, far too high. The methods' agreement is therefore also counted without it. A value “on a cluster” is a hybrid's on the slab, corrected to the named method on a cluster that is cut from it, and so isn't independent of that hybrid's."}, {"for": ["Zr"], "about": "Plane-wave PAW DFT on slabs in the DFT code, with no zero-point terms. A learned potential proposed the structures, r²SCAN+rVV10 converged them, and any other method is a single point on those. This sort of step hasn't been checked against measurements. Where 17 of our saddles' energies from the gas were set against experiments, mostly for small molecules on silicon and metals, r²SCAN+rVV10 was off by 0.38 eV on average (70% of their mean size), and too low in 16. On the same structures the error was 0.30 eV (55%) in rev-vdW-DF2, 0.28 eV (51%) in RPBE. RPBE has no dispersion term, so can put a state that dispersion binds, as it does a large adsorbed molecule, far too high. The methods' agreement is therefore also counted without it."}], "members": [{"member": "Mo", "note": "Its own record lists a doubt.", "r²SCAN+rVV10": 1.5, "CCSD(T) on a cluster": 1.51, "HSE06-D3(BJ)": 1.68, "rev-vdW-DF2": 1.62, "RPBE": 1.98, "ωB97M-V": 1.49}, {"member": "Sn", "note": "Its own record lists a doubt.", "r²SCAN+rVV10": 1.94, "CCSD(T) on a cluster": 2.1, "HSE06-D3(BJ)": 2.06, "rev-vdW-DF2": 1.89, "RPBE": 2.14, "ωB97M-V": 2.1}, {"member": "V", "note": "Its own record lists a doubt. ", "r²SCAN+rVV10": 1.69, "CCSD(T) on a cluster": 1.8, "HSE06-D3(BJ)": 1.7, "rev-vdW-DF2": 1.7, "RPBE": 1.76, "ωB97M-V": 1.8}, {"member": "Zr", "note": "Its own record lists a doubt. It counts from a metastable form of the surface, which other members may not.", "r²SCAN+rVV10": 1.32, "HSE06-D3(BJ)": 1.34, "rev-vdW-DF2": 1.3, "RPBE": 1.42, "ωB97M-V": 1.49}], "agreement": {"margin": 0.03, "all methods but CCSD(T) on a cluster and RPBE": {"on_each_member's_sign": {"agree": 4, "disagree": 0}, "on_each_pair's_order": {"agree": 4, "disagree": 0, "too_close_to_tell": 2}}, "all methods": {"on_each_member's_sign": {"agree": 4, "disagree": 0}, "on_each_pair's_order": {"agree": 4, "disagree": 1, "too_close_to_tell": 1}}, "HSE06-D3(BJ) against r²SCAN+rVV10": {"on_each_member's_sign": {"agree": 4, "disagree": 0}, "on_each_pair's_order": {"agree": 5, "disagree": 0, "too_close_to_tell": 1}, "mean_difference": 0.0825, "mean_absolute_difference_as_percent_of_the_mean_size": 5.1, "mean_absolute_difference_in_changes_between_members_as_percent_of_their_mean_size": 29.8}, "rev-vdW-DF2 against r²SCAN+rVV10": {"on_each_member's_sign": {"agree": 4, "disagree": 0}, "on_each_pair's_order": {"agree": 6, "disagree": 0}, "mean_difference": 0.015, "mean_absolute_difference_as_percent_of_the_mean_size": 3.1, "mean_absolute_difference_in_changes_between_members_as_percent_of_their_mean_size": 26.3}, "ωB97M-V against r²SCAN+rVV10": {"on_each_member's_sign": {"agree": 4, "disagree": 0}, "on_each_pair's_order": {"agree": 5, "disagree": 0, "too_close_to_tell": 1}, "mean_difference": 0.108, "mean_absolute_difference_as_percent_of_the_mean_size": 7.0, "mean_absolute_difference_in_changes_between_members_as_percent_of_their_mean_size": 28.8}, "RPBE against r²SCAN+rVV10": {"on_each_member's_sign": {"agree": 4, "disagree": 0}, "on_each_pair's_order": {"agree": 5, "disagree": 1}, "mean_difference": 0.213, "mean_absolute_difference_as_percent_of_the_mean_size": 13.2, "mean_absolute_difference_in_changes_between_members_as_percent_of_their_mean_size": 64.9}, "CCSD(T) on a cluster against r²SCAN+rVV10": {"on_each_member's_sign": {"agree": 3, "disagree": 0}, "on_each_pair's_order": {"agree": 3, "disagree": 0}, "mean_difference": 0.0933, "mean_absolute_difference_as_percent_of_the_mean_size": 5.5, "mean_absolute_difference_in_changes_between_members_as_percent_of_their_mean_size": 34.1}}}, {"quantity": "the reaction energy, in eV", "methods_and_checks": [{"for": ["Mo", "Sn", "V"], "about": "Plane-wave PAW DFT on slabs in the DFT code, with no zero-point terms. A learned potential proposed the structures, r²SCAN+rVV10 converged them, and any other method is a single point on those. This sort of step hasn't been checked against measurements. Where 17 of our saddles' energies from the gas were set against experiments, mostly for small molecules on silicon and metals, r²SCAN+rVV10 was off by 0.38 eV on average (70% of their mean size), and too low in 16. On the same structures the error was 0.30 eV (55%) in rev-vdW-DF2, 0.28 eV (51%) in RPBE. RPBE has no dispersion term, so can put a state that dispersion binds, as it does a large adsorbed molecule, far too high. The methods' agreement is therefore also counted without it. A value “on a cluster” is a hybrid's on the slab, corrected to the named method on a cluster that is cut from it, and so isn't independent of that hybrid's."}, {"for": ["Zr"], "about": "Plane-wave PAW DFT on slabs in the DFT code, with no zero-point terms. A learned potential proposed the structures, r²SCAN+rVV10 converged them, and any other method is a single point on those. This sort of step hasn't been checked against measurements. Where 17 of our saddles' energies from the gas were set against experiments, mostly for small molecules on silicon and metals, r²SCAN+rVV10 was off by 0.38 eV on average (70% of their mean size), and too low in 16. On the same structures the error was 0.30 eV (55%) in rev-vdW-DF2, 0.28 eV (51%) in RPBE. RPBE has no dispersion term, so can put a state that dispersion binds, as it does a large adsorbed molecule, far too high. The methods' agreement is therefore also counted without it."}], "members": [{"member": "Mo", "note": "Its own record lists a doubt.", "r²SCAN+rVV10": 1.36, "HSE06-D3(BJ)": 1.36, "rev-vdW-DF2": 1.62, "RPBE": 0.84, "ωB97M-V": 1.4}, {"member": "Sn", "note": "Other bonds changed too, so its value isn't this step's."}, {"member": "V", "note": "Its own record lists a doubt. ", "r²SCAN+rVV10": 1.69, "CCSD(T) on a cluster": 1.57, "HSE06-D3(BJ)": 1.59, "rev-vdW-DF2": 1.7, "RPBE": 1.09, "ωB97M-V": 1.45}, {"member": "Zr", "note": "Other bonds changed too, so its value isn't this step's."}], "agreement": {"margin": 0.03, "all methods but RPBE and CCSD(T) on a cluster": {"on_each_member's_sign": {"agree": 2, "disagree": 0}, "on_each_pair's_order": {"agree": 1, "disagree": 0}}, "all methods": {"on_each_member's_sign": {"agree": 2, "disagree": 0}, "on_each_pair's_order": {"agree": 1, "disagree": 0}}, "HSE06-D3(BJ) against r²SCAN+rVV10": {"on_each_member's_sign": {"agree": 2, "disagree": 0}, "on_each_pair's_order": {"agree": 1, "disagree": 0}, "mean_difference": -0.05, "mean_absolute_difference_as_percent_of_the_mean_size": 3.3, "mean_absolute_difference_in_changes_between_members_as_percent_of_their_mean_size": 30.3}, "rev-vdW-DF2 against r²SCAN+rVV10": {"on_each_member's_sign": {"agree": 2, "disagree": 0}, "on_each_pair's_order": {"agree": 1, "disagree": 0}, "mean_difference": 0.135, "mean_absolute_difference_as_percent_of_the_mean_size": 8.9, "mean_absolute_difference_in_changes_between_members_as_percent_of_their_mean_size": 75.8}, "ωB97M-V against r²SCAN+rVV10": {"on_each_member's_sign": {"agree": 2, "disagree": 0}, "on_each_pair's_order": {"agree": 1, "disagree": 0}, "mean_difference": -0.1, "mean_absolute_difference_as_percent_of_the_mean_size": 9.2, "mean_absolute_difference_in_changes_between_members_as_percent_of_their_mean_size": 84.8}, "RPBE against r²SCAN+rVV10": {"on_each_member's_sign": {"agree": 2, "disagree": 0}, "on_each_pair's_order": {"agree": 1, "disagree": 0}, "mean_difference": -0.56, "mean_absolute_difference_as_percent_of_the_mean_size": 36.7, "mean_absolute_difference_in_changes_between_members_as_percent_of_their_mean_size": 24.2}}}]}